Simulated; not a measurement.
{"formula": "Sr2Mg3Zn4Al", "space_group": "P-4m2", "property": "orbital make-up of the electronic states", "method": {"name": "r²SCAN, with Löwdin's projections of the states", "program": "our DFT code", "known_error": "In our tests on 61 crystals, our DFT code and VASP agreed within 0.05 eV on a centre and 1 point on a share nine times in ten, but another choice of orbitals often changes a share by 10 to 60% of itself, and typically moves a centre by 0.1 eV, or by 0.3 for an early metal's d and 0.7 for a metal's p."}, "notes": ["Our DFT code projects the states on free atoms' orbitals, made orthogonal by Löwdin's method, and our own script averages over energy, so counts and shares are approximate.", "A shell's centre is the mean energy of the middle 80% of its filled states, over all its element's atoms, and its marks are the means around their 10% and 90% points. Its count includes its share of the bonds, so a formally empty shell has one too.", "In our tests against measurement (in arXiv:1505.05245 and arXiv:2007.11150), r²SCAN put the d states of Zn and Cd 1.6 to 3.2 eV too high.", "Energies are from the Fermi level, and states are counted down to −17 eV. A shell may have gaps between its marks, so its centre is a mean and needn't be a level. Weight in a distant band can pull a mark far out, and the centre too.", "Densities of states are of both spins, and are converged to about 5%, except beside narrow peaks and in dips. Those at the Fermi level are averaged over about 0.1 eV, so beside a steep edge they take in its tail.", "The empty d shell of Sr is projected on for the shares, and not for the counts.", "The d shell of Sr is wide enough to take in part of the neighbours' states, so its weight at the Fermi level can be too high."], "caution": "Some of these results are doubtful; see the notes after them.", "structure": {"cell": {"a": 4.553, "c": 11.196}, "sites": [["Sr", "2g", 0, 0.5, 0.2482], ["Mg", "1a", 0, 0, 0], ["Mg", "2g", 0, 0.5, 0.6292], ["Zn", "1c", 0.5, 0.5, 0.5], ["Zn", "1d", 0, 0, 0.5], ["Zn", "2g", 0, 0.5, 0.8728], ["Al", "1b", 0.5, 0.5, 0]], "relaxed_in": "r²SCAN", "starting_structure": "a calculated one from the Alexandria database"}, "values": {"filled_shells": {"Zn 3d": {"electrons_per_atom": 10.0, "centre_eV": -7.36, "lower_mark_eV": -7.5, "upper_mark_eV": -7.2}, "Al 3p": {"electrons_per_atom": 3.5, "centre_eV": -2.13, "lower_mark_eV": -5.5, "upper_mark_eV": -0.4}}, "states_at_the_fermi_level_per_eV_per_atom": 0.52, "mean_states_per_eV_per_atom_in_ranges_from_the_fermi_level": {"−1.5 to 0 eV": 0.48, "−0.3 to 0 eV": 0.55, "0 to 0.3 eV": 0.5, "0 to 1.5 eV": 0.39}, "shares_at_the_fermi_level_percent": {"Sr 4d": 40, "Al 3p": 11, "the rest": 49}, "states_at_the_fermi_level_per_eV_per_atom_of_its_element": {"Sr 4d": 1.05, "Zn 3d": 0.006, "Al 3p": 0.56}}, "ground_state": {"method": "r²SCAN", "program": "our DFT code", "energy_above_hull_meV_per_atom": 73, "magnetic_order": "none"}, "notes_on_the_results": {"notes": ["Within 1.5 eV of the Fermi level the density of states, per eV and atom and averaged over about 0.1 eV, is highest (0.60) at −0.30 eV. It stays above half of that from −1.78 to +1.48 eV, which reaches beyond those 1.5 eV. Within 1.5 eV of the Fermi level it is lowest (0.29) at the upper end of that range.", "The rest of the states lies in shells that aren't named, such as most elements' outer s, or in no orbital, as between the atoms. At the Fermi level it is so large that the named shells are a poor description. Most metals' empty p shells aren't projected on, so their neighbours' counts and shares take in part of that weight."]}, "run_times": {"this_property": ["Our DFT code, r²SCAN single point with density of states, 2 runs (10 atoms, 256 k-points, 1,350-point k-mesh for the density of states): 28 to 32 s each on 16 vCPUs (AMD EPYC).", "Of these, the runs added for the analysis of the shells (methods run: r²SCAN) used 7.5 vCPU-minutes.", "Of these, the runs added for the analysis of the Fermi level (methods run: r²SCAN) used 8.5 vCPU-minutes.", "A calculation may also rest on runs that weren't added for it."]}}